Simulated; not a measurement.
{"formula": "IrPdAl2", "space_group": "Fm-3m", "property": "optical response and colour of a metal", "method": {"name": "r²SCAN", "program": "dft", "known_error": "In our tests on 21 metals, its reflectance near 633 nm missed the measured one by 4 percentage points in the median, but by 19 to 28 in copper, TiN and AuAl₂, and in an earlier test by 38 in VN."}, "notes": ["The spectrum is that of independent particles, without local fields or spin–orbit coupling. The free electrons' damping isn't calculated, but taken as 0.1 eV. The transitions between bands are smeared by 0.1 eV, and their lifetimes, which would smooth peaks and dips, are left out.", "A reflectance is a flat surface's at normal incidence, and the colour is that of its mirror reflection in daylight. They and ε are means over polarisations. The film is free-standing and has that mean ε, and the sunlight is AM1.5G. The sphere is far smaller than the wavelength, and a value for a range is a mean over photon energy. The dip is the lowest clear local minimum from 390 to 750 nm, and its place is only rough.", "The lowest plasmon is taken as the first energy at which ε₁ rises through zero with an ε₂ under 2, or under 5 if that zero is sharp. The strongest peak of energy loss can lie far higher. Over 8 eV ε₁ often grazes zero, so the plasmon can be many eV wide, and another zero could have counted. Its energy hasn't been tested against measurement."], "structure": {"cell": {"a": 6.053}, "sites": [["Ir", "4a", 0, 0, 0], ["Pd", "4b", 0.5, 0.5, 0.5], ["Al", "8c", 0.25, 0.25, 0.25]], "relaxed_in": "r²SCAN", "starting_structure": "a calculated one from the Alexandria database"}, "values": {"unscreened_plasma_energy_of_free_electrons_eV": 7.28, "lowest_plasmon_eV": 20.03, "interband_onset_eV": null, "reflectance_percent": {"450 nm": 34, "550 nm": 49, "633 nm": 64, "650 nm": 66}, "permittivity_at_633_nm": {"ε1": -7.1, "ε2": 7.0}, "dip_in_reflectance": {"wavelength_nm": 470, "reflectance_percent": 31}, "interband_ε2": {"0.5 eV": 29, "0.75 eV": 30, "1 eV": 12, "1.25 eV": 7.6, "1.5 eV": 7.2, "2 eV": 6.2, "3 eV": 7.5, "5 eV": 5.2}, "plasmonic_quality_−ε1/ε2_at_633_nm": 1.0, "colour_CIELAB": {"L*": 76, "a*": 9, "b*": 18, "C*": 20}, "sunlight_absorbed_by_an_opaque_piece_percent": 32, "daylight_through_a_10_nm_film_percent": 52, "absorption_of_a_small_sphere_in_water_um2_per_um3": {"400 to 700 nm": 30, "700 to 1350 nm": 4.2}, "mean_interband_ε2_from_800_to_2500_nm": 17}, "ground_state": {"method": "r²SCAN", "program": "dft", "energy_above_hull_meV_per_atom": 68, "magnetic_order": "none"}, "notes_on_the_results": {"notes": ["The mean ε₁ first rises through zero at 2.50 eV, but with an ε₂ of 6.0 that is too damped to count as a plasmon. The lowest zero that is sharp, or has little loss, is the plasmon at 20.03 eV.", "Up to 8 eV, the mean ε₂ of the transitions between bands has a local peak of 11 at 3.6 eV. It is already over 1 at 0.3 eV, the lowest energy that is looked at, so no onset is given. A clear window, in which it stays under 1 just above the plasmon, is looked for only where the plasmon lies under 5 eV.", "Between 0.5 and 5 eV, a small sphere of it in water absorbs with its most prominent peak at 4.68 eV, where its cross-section for each volume is 55 μm² per μm³ and ε is 0.85 + 5.7i. The sphere's plasmon needs ε₁ near −3.5 and a small ε₂."]}, "run_times": {"this_property": ["r²SCAN single point with independent-particle optics (4 atoms, 10×10×10 k-mesh, 50 bands, k·p interpolation between the k-points): 21 s on 4 vCPUs (Intel Xeon)."]}}